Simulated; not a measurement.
{"formula": "Ca3Si9B36C", "space_group": "R3m", "property": "large polarons", "method": {"name": "r²SCAN, by Fröhlich's model and Feynman's solution of it, from the band masses, the Born charges and the vibrations at Γ", "program": "dft", "known_error": "In our tests on six simple semiconductors and halides, the electrons' coupling lay within 20% of the value that follows from measurements in five (listed by Devreese, arXiv:cond-mat/0004497) and was half of it in CuCl (whose measured phonon we took from memory), and holes, edges of d or f bands and compounds of Pb, Bi or Po weren't tested."}, "notes": ["Masses are in electron masses, at the polar phonons' energy from each band edge, and α is the Fröhlich coupling. The model leaves out short-range forces, which can trap a carrier whatever its α.", "Here k is in the reciprocal vectors of the cell that is given.", "The remaining notes are on the crystal's structure and ground state.", "The gap in r²SCAN is typically 20 to 30% too narrow, by our tests."], "caution": "Some of these results are doubtful; see the notes after them.", "values": {"electron_frohlich_coupling": 0.369, "electron_polaron_binding_meV": 14, "electron_polaron_mass_m_e": 0.69, "hole_frohlich_coupling": 0.378, "hole_polaron_binding_meV": 14, "hole_polaron_mass_m_e": 0.87, "mean_longitudinal_polar_phonon_meV": 37}, "structure": {"cell": {"a": 10.146, "c": 16.558}, "sites": [["Ca", "9b", 0.1661, 0.8339, 0], ["Si", "3a", 0, 0, 0.0945], ["Si", "3a", 0, 0, 0.2364], ["Si", "3a", 0, 0, 0.7116], ["Si", "9b", 0.1325, 0.8675, 0.2728], ["Si", "9b", 0.1999, 0.8001, 0.7288], ["B", "9b", 0.0858, 0.9142, 0.5632], ["B", "9b", 0.1432, 0.8568, 0.3982], ["B", "9b", 0.1855, 0.8145, 0.6034], ["B", "9b", 0.2366, 0.7634, 0.4367], ["B", "18c", 0.0007, 0.1783, 0.8642], ["B", "18c", 0.0069, 0.2952, 0.5518], ["B", "18c", 0.0393, 0.3631, 0.4505], ["B", "18c", 0.1603, 0.4908, 0.1356], ["C", "3a", 0, 0, 0.6006]], "relaxed_in": "r²SCAN", "starting_structure": "a guess, made by putting other elements into another crystal's structure, and relaxing or resizing it with learned potentials"}, "ground_state": {"method": "r²SCAN", "program": "dft", "energy_above_hull_meV_per_atom": 0, "magnetic_order": "none"}, "notes_on_the_results": {"notes": ["ε∞ is 8.78 and ε₀ is 10.7, and 1/ε∞ − 1/ε₀, as a mean over directions, is 0.0207. The longitudinal polar modes that screen most lie between 22 and 84 meV. One mean stands for them only roughly.", "Electrons, at Γ: the conductivity mass is 0.64, and α uses ⟨√m⟩² = 0.84. Summed over the polar modes, α is 0.37, and with a mean phonon of 37 meV the length √(ħ/2mω) is 11.1 Å. The polaron is bound by 13.6 meV, and its mass is 0.69. With the band's anisotropy, the coupling adds to the polaron's mass, to first order, as α = 0.48 would in a round band. By direction and band, the masses run from about 0.42 to 4.8 or more, so one mass stands for them only roughly.", "Holes, at the zone-boundary point k = (0.5, 0, 0.5): the conductivity mass is 0.81, and α uses ⟨√m⟩² = 0.85. Summed over the polar modes, α is 0.38, and with a mean phonon of 37 meV the length √(ħ/2mω) is 11.1 Å. The polaron is bound by 13.9 meV, and its mass is 0.87. By direction and band, the masses run from about 0.56 to 1.9 or more, so one mass stands for them only roughly.", "Each band within 0.12 eV of an edge is calculated out to 0.4 Å⁻¹ from it, and interpolated smoothly between the calculated directions. The conductivity mass is from the carriers' mean squared speed in those bands, by Boltzmann's weights. Their kT is set to two fifths of the phonons' energy, so that a parabolic band's current would be carried at that energy.", "For the coupling and the range of masses, a band is taken as a parabola in each direction, which understates α and the polaron's mass where it flattens further out. Where it doesn't reach the phonons' energy, the parabola is fitted where it comes nearest to that, and is rough. In the coupling, a split-off band counts by its Boltzmann factor at 300 K, or is left out if it's over 0.04 eV away and flat in some direction. A polaron's mass is the conductivity mass times the factor that Feynman's whole solution gives for the ellipsoid that best fits its band."]}, "run_times": {"this_property": ["r²SCAN DFPT Γ-point phonons, permittivity and Born charges with their ground state (49 atoms, 50 k-points, further k-points of its own for the field's response): 4.0 min on 16 vCPUs (Intel Xeon).", "r²SCAN single point with band energies, 2 runs (49 atoms, 3×3×3 k-mesh): 86 s (bands at 98 k-points) and 2.6 min (bands at 56 k-points) on 16 vCPUs (Intel Xeon).", "r²SCAN single point with band energies (49 atoms, 3×3×3 k-mesh, bands at 169 k-points): 3.2 min on 16 vCPUs (Intel Xeon).", "Together these used 3.0 vCPU-hours."]}}